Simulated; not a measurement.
{"material": "amorphous Ta₅₉La₄₁ oxide", "nominal_atomic_percent": {"La": 13.27, "O": 67.64, "Ta": 19.09}, "how_its_cells_were_made": "The learned potential PET-MAD-S 1.6 cooled 6 melts of about 99 atoms (starting temperature 4400 to 4500 K) at 97 to 99 K/ps, with its pressure corrected to DFT's, to 45% of their starting temperature, and then to 300 K in a few ps. VASP, in r²SCAN+rVV10 without spin, then relaxed each glass's atoms and volume at 0 K. Springs kept the hot anions from pairing. So fast a quench leaves more disorder than a real glass has, and the composition may really crystallise or unmix.", "cell": "Number 4 of 6. One cell's values scatter about the glass's.", "atoms_in_the_cell": {"La": 13, "O": 67, "Ta": 19}, "structure": {"method": "A learned potential's quench, last relaxed in r²SCAN+rVV10 by our DFT code.", "cubic_cell_side_angstrom": 11.34, "positions_angstrom": {"La": [[1.98, 8.04, 2.35], [9.37, 1.5, 8.51], [10.86, 5.75, 7.78], [9.32, 10.04, 2.61], [7.58, 2.97, 1.42], [8.24, 7.15, 5.64], [7.35, 2.47, 5.7], [2.62, 3.59, 2.46], [5.25, 7.2, 8.38], [9.04, 6.4, 2.1], [1.26, 0.59, 10.05], [4.91, 2.74, 8.63], [5.77, 8.96, 3.0]], "O": [[2.47, 1.19, 0.78], [0.5, 9.83, 3.07], [6.02, 0.61, 9.49], [9.64, 3.96, 9.41], [2.56, 8.11, 4.74], [4.67, 10.69, 0.01], [0.56, 2.21, 8.02], [8.99, 8.17, 3.53], [6.85, 8.59, 6.95], [0.63, 6.51, 5.74], [4.29, 7.46, 1.81], [10.59, 0.71, 3.57], [1.83, 9.71, 7.4], [7.49, 2.92, 8.21], [3.83, 8.83, 9.6], [7.23, 4.81, 5.27], [9.67, 4.28, 0.92], [3.38, 7.56, 6.94], [7.14, 4.13, 10.82], [3.0, 6.37, 9.27], [11.03, 10.18, 5.83], [5.64, 6.96, 10.74], [4.04, 4.89, 0.17], [9.62, 5.6, 4.31], [8.19, 1.07, 11.19], [0.59, 7.89, 8.86], [2.84, 3.43, 9.47], [6.9, 7.38, 1.4], [1.56, 9.68, 10.89], [6.76, 9.58, 10.14], [0.06, 6.58, 2.61], [5.61, 3.08, 4.02], [3.81, 1.45, 3.17], [5.9, 5.02, 8.53], [6.34, 6.97, 4.05], [7.47, 10.14, 4.54], [9.1, 8.36, 0.53], [3.13, 1.78, 6.8], [3.37, 0.57, 9.17], [4.42, 5.58, 5.4], [3.59, 10.1, 2.39], [2.15, 5.67, 3.89], [7.67, 0.18, 7.09], [10.89, 1.98, 10.74], [5.75, 1.27, 1.15], [2.17, 4.73, 6.93], [1.3, 4.04, 0.5], [8.06, 6.65, 9.83], [0.19, 3.67, 3.26], [0.81, 1.53, 5.25], [1.92, 6.96, 0.17], [5.5, 0.61, 5.46], [8.6, 5.56, 7.53], [4.93, 9.39, 5.13], [0.53, 5.15, 9.81], [2.5, 10.83, 5.02], [10.02, 8.04, 7.13], [9.61, 2.06, 6.13], [10.71, 10.7, 8.74], [2.72, 3.18, 4.78], [6.78, 5.04, 2.21], [5.2, 3.09, 6.46], [7.2, 10.22, 1.45], [0.0, 3.93, 5.71], [4.73, 10.12, 7.47], [8.77, 2.69, 3.62], [4.4, 5.05, 2.65]], "Ta": [[5.3, 6.05, 1.14], [7.71, 4.67, 9.05], [5.81, 5.13, 4.13], [10.88, 3.83, 10.94], [10.44, 2.46, 4.47], [6.57, 10.33, 6.17], [2.08, 8.11, 10.05], [2.46, 4.95, 10.4], [6.72, 11.33, 11.33], [3.91, 0.39, 1.58], [4.62, 10.62, 9.33], [4.26, 2.06, 5.13], [7.47, 7.99, 10.98], [2.67, 6.2, 5.71], [0.12, 5.45, 4.15], [11.28, 9.33, 7.63], [1.56, 2.86, 6.58], [3.28, 9.35, 6.03], [0.68, 11.01, 4.53]]}}, "density": {"method": "The volume that VASP's r²SCAN+rVV10 gave after the learned potential's quench.", "known_error": "It was 4% from the measured density (root mean square) in 45 oxide glasses and dense films.", "g_per_cm3": 7.19}, "thermal_conductivity": {"method": "Calculated by the harmonic theory of Allen and Feldman, in r²SCAN+rVV10 without spin, by our plane-wave PAW DFT code. That relaxed the cell's atoms again at its volume, to 0.003 eV/Å, and found its force constants by perturbation theory, at 500 eV and Γ. They were interpolated to 4×4×4 wavevectors, with the long-ranged forces of the Born charges. A mode's diffusivity sums its couplings to the others by the heat flux, and we gave that sum's delta function a Gaussian's standard deviation of 1 meV, which is four spacings of the lower half of the modes. The modes have Bose–Einstein statistics, and the structure is frozen at every temperature. Anharmonicity, the long free paths of sound waves, any electrons' heat and a film's interfaces are left out.", "known_error": "It usually reads low, and it failed its check on films. For about 55 bulk oxide glasses at room temperature, it gave a median 0.8 of the measured value, and 0.65 to 1.1 for eight in ten. About a quarter of those were measured as diffusivities, which we multiplied by our own heat capacities. For 19 oxide and nitride films the median was 0.8 too, but that range was 0.5 to 1.6, and it predicted the changes between one laboratory's films no better than assuming none. In–Zn and In–Ga–Zn oxides read 0.45 to 0.75, and no oxide of Hf or Zr could be checked. Other temperatures are nearly unchecked, and the cold values can be much lower still, as Si₃N₄'s was at 100 K.", "at_300_k_w_per_m_k": 0.641, "along_x_y_and_z_at_300_k_w_per_m_k": [0.657, 0.671, 0.595], "by_temperature_w_per_m_k": {"100 K": 0.347, "150 K": 0.457, "200 K": 0.538, "250 K": 0.598, "300 K": 0.641, "400 K": 0.696, "500 K": 0.727, "600 K": 0.746}}, "dielectric_response": {"method": "Perturbation theory in r²SCAN+rVV10 by our DFT code, on a shifted 2×2×2 mesh, with the ions' part from the harmonic modes at Γ. One soft mode can dominate that part in a cell.", "known_error": "These weren't themselves checked against measurements. In 356 oxide cells both constants were a median 2% above those of a method in VASP, whose static constant erred by about 25% against measured oxides. That one was 1.6 to 1.8 times too high for five of nine films with much La or Zr, and only 0.4 to 0.6 of the four highest measured constants, those of Nb₂O₅, SrTa₂O₆, LaLuO₃ and a bismuth borate.", "electronic_dielectric_constant": 4.13, "static_dielectric_constant": 20.5, "mean_born_charges_e": {"La": 4.41, "O": -2.44, "Ta": 5.58}}, "run_times": ["r²SCAN+rVV10 relaxation, perturbation theory with a field and Allen–Feldman sums in our DFT code (99 atoms): 650 s on 16 vCPUs (AMD EPYC)."]}